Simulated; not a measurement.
{"formula": "C20H28Cl2CoN8O12", "space_group": "P-1", "property": "orbital make-up of the electronic states", "method": {"name": "r²SCAN+rVV10, with Löwdin's projections of the states", "program": "our DFT code", "known_error": "In our tests on 61 crystals, our DFT code and VASP agreed within 0.05 eV on a centre and 1 point on a share nine times in ten, but another choice of orbitals often changes a share by 10 to 60% of itself, and typically moves a centre by 0.1 eV, or by 0.3 for an early metal's d and 0.7 for a metal's p."}, "notes": ["Our DFT code projects the states on free atoms' orbitals, made orthogonal by Löwdin's method, and our own script averages over energy, so counts and shares are approximate.", "The remaining notes are on the crystal's structure and ground state.", "Without a U, the gap in r²SCAN+rVV10 of a compound with moments on an open d shell can be several times too narrow.", "r²SCAN+rVV10 can choose the wrong magnetic order, or give one to a crystal that really has none."], "caution": "The crystal's structure or ground state is in some doubt; see the notes after the results.", "values": {"filled_shells": null, "shares_of_the_band_edges_percent": null}, "structure": {"cell": {"a": 8.115, "b": 8.374, "c": 10.515, "alpha": 79.39, "beta": 90.85, "gamma": 76.49}, "sites": [["Co", "1a", 0, 0, 0], ["C", "2i", -0.0009, 0.7254, 0.3727], ["C", "2i", 0.0531, 0.207, 0.755], ["C", "2i", 0.1523, 0.6339, 0.9588], ["C", "2i", 0.1971, 0.2073, 0.8383], ["C", "2i", 0.1956, 0.8872, 0.5792], ["C", "2i", 0.2498, 0.7402, 0.5096], ["C", "2i", 0.3322, 0.2754, 0.7965], ["C", "2i", 0.3075, 0.1387, 0.0509], ["C", "2i", 0.4574, 0.2755, 0.8879], ["C", "2i", 0.4425, 0.2099, 1.0173], ["O", "2i", 0.1028, 0.3233, 0.3247], ["O", "2i", 0.1492, 0.8081, 0.9255], ["O", "2i", 0.3004, 0.3758, 0.4702], ["O", "2i", 0.2881, 0.8528, 0.7004], ["O", "2i", 0.3285, 0.4419, 0.2441], ["O", "2i", 0.385, 0.1581, 0.3522], ["N", "2i", 0.0663, 0.872, 0.1931], ["N", "2i", 0.1464, 0.7689, 0.3896], ["N", "2i", 0.1881, 0.1354, 0.9632], ["N", "2i", 0.1871, 0.8583, 0.2807], ["H", "2i", 0.0556, 0.3451, 0.5505], ["H", "2i", 0.0647, 0.6017, 0.8934], ["H", "2i", 0.0619, 0.9031, 0.5998], ["H", "2i", 0.116, 0.6082, 0.0582], ["H", "2i", 0.1953, 0.8308, 0.8394], ["H", "2i", 0.2147, 1.0017, 0.5183], ["H", "2i", 0.2808, 0.5594, 0.9535], ["H", "2i", 0.2325, 0.6257, 0.57], ["H", "2i", 0.3385, 0.3258, 0.6947], ["H", "2i", 0.2943, 0.0811, 0.1501], ["H", "2i", 0.3822, 0.7227, 0.4853], ["H", "2i", 0.4078, 0.8496, 0.6855], ["H", "2i", 0.4647, 0.7885, 0.9086], ["H", "2i", 0.4359, 0.6723, 0.142], ["Cl", "2i", 0.2783, 0.3267, 0.3468]], "relaxed_in": "r²SCAN+rVV10", "starting_structure": "a measured one from the Crystallography Open Database"}, "ground_state": {"method": "r²SCAN+rVV10", "program": "our DFT code", "energy_above_hull_meV_per_atom": 480, "magnetic_order": "ferromagnetic", "kind_of_order_is_decided_in_this_method": false}, "notes_on_the_results": {"notes": ["A run for this analysis departs from the ground state's: a moment differs by 2.00 μB and the gap between the same k-points is 1.37 eV in place of 2.02. So one of the two isn't converged, or they are in different states. For that reason its figures, which follow, don't count as the crystal's values. Filled states per atom, of the shells that this analysis covers, with their centre, and in brackets their mean energies around the 10% and the 90% mark: Co 3d, 7.4 electrons at −1.15 eV (−4.31 to −0.21); C 2p, 2.6 electrons at −6.09 eV (−9.54 to −2.67); O 2p, 4.6 electrons at −4.75 eV (−9.07 to −2.30); N 2p, 3.0 electrons at −5.61 eV (−10.01 to −2.83); H 1s, 0.6 electrons at −6.47 eV (−9.61 to −3.49); Cl 3p, 1.4 electrons at −9.23 eV (−9.62 to −7.45). Energies are from the valence-band top, and states are counted down to −12 eV. A shell may have gaps between its marks, and a little weight in a distant band can pull either one far out.", "A run for this analysis departs from the ground state's: a moment differs by 2.00 μB and the gap between the same k-points is 1.37 eV in place of 2.02. So one of the two isn't converged, or they are in different states. For that reason its figures, which follow, don't count as the crystal's values. States within 0.3 eV of the valence-band top: 67% Co 3d, 11% O 2p, 9% N 2p, 2% C 2p, 2% H 1s and 9% in other orbitals. The highest filled state itself is 67% Co 3d, 11% O 2p, 9% N 2p, 2% C 2p, 2% H 1s and 9% in other orbitals. States within 0.3 eV of the conduction-band bottom: 74% Co 3d, 13% N 2p, 2% C 2p, 1% O 2p, 1% H 1s and 8% in other orbitals. The lowest empty state itself is 74% Co 3d, 13% N 2p, 3% C 2p, 1% O 2p, 1% H 1s and 8% in other orbitals. The analysis covers only Co 3d, C 2p, O 2p, N 2p, H 1s and Cl 3p, so any other shell, such as the s of Co, counts among the other orbitals, however large its part. The other spin's edge lies 0.01 eV below the top and 0.60 eV above the bottom. The top and the bottom have opposite spins.", "The remaining notes are on the crystal's structure and ground state.", "Its volume ends 8% smaller than in the measured structure from which it began. The calculation leaves out thermal and zero-point expansion.", "The magnetic order is undecided, since the lowest states are too close to rank with confidence. The spins lie 8.1 Å or more apart and hardly couple, so they would be paramagnetic at all but the lowest temperatures.", "With one of its ions in another spin state, the crystal lies about as low, and the real one may be in that state."]}, "run_times": {"this_property": ["Our DFT code, r²SCAN+rVV10 single point with density of states (71 atoms, 48 k-points, 294-point k-mesh for the density of states, spin-polarised): 15 min on 32 vCPUs (Intel Xeon).", "Our DFT code, r²SCAN+rVV10 single point with density of states (71 atoms, 100 k-points, 294-point k-mesh for the density of states, spin-polarised): 19 min on 16 vCPUs (Intel Xeon).", "Together these used 13 vCPU-hours."]}}